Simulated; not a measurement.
{"formula": "Sr2CuIrO6", "space_group": "I4/m", "property": "magnetic ground state among collinear orders", "method": {"name": "r²SCAN", "program": "dft", "known_error": "On insulators without a U in our tests, it told rightly whether a magnet has a net moment or is an antiferromagnet in 124 of 135, missed measured ordered moments by 0.4 μB on average, and gave an order to 9 of 22 that really have none. Its competing phases and elements may have used one too. Put on one zero, their energies agreed within 0.13 meV per atom in nine of ten, but about one magnetic run in fifty ended in another state."}, "notes": ["The moments are spins alone, and a site's is that within a sphere whose radius is about 0.4 of its atom's shortest bond. That holds only a third to three quarters of a 4d or 5d ion's spin.", "A label such as O1 counts that element's sites, in the structure's order.", "The values with spin–orbit coupling rest on a further run, with no atom moved and the spins started along c. All the others leave it out.", "The magnetic orders were compared without spin–orbit coupling, which is strong on Ir, and can change which is lowest."], "caution": "Some of these results are doubtful; see the notes after them.", "values": {"magnetic_order": "antiferromagnetic", "kind_of_order_is_decided_in_this_method": true, "net_moment_μB_per_formula_unit": 0.0, "site_moments_μB": {"Cu": [0.61, -0.61], "Ir": [1.09, -1.09], "O1": [0.17, -0.17], "O2": [0.25, -0.25, 0.21, -0.21, 0.12, -0.12]}, "with_spin_orbit": {"sizes_of_spin_moments_μB": {"Cu": 0.61, "Ir": 1.03, "O": {"from": 0.1, "to": 0.24}}}, "without_it_on_the_same_k_points": {"sizes_of_spin_moments_μB": {"Cu": 0.61, "Ir": 1.09, "O": {"from": 0.11, "to": 0.25}}}, "list_of_orders": [{"order": "the ground state's order (spins opposed in half of the Cu–Ir pairs at 3.81 Å and half at 4.21 Å)", "energy_meV_per_magnetic_atom": -12.0}, {"order": "spins opposed in half of the Cu–Ir pairs at 3.81 Å and none at 4.21 Å", "energy_meV_per_magnetic_atom": -9.2}, {"order": "spins opposed in none of the Cu–Ir pairs at 3.81 Å and all at 4.21 Å", "energy_meV_per_magnetic_atom": -6.5}, {"order": "spins opposed in half of the Cu–Ir pairs at 3.81 Å and all at 4.21 Å", "energy_meV_per_magnetic_atom": -5.5}, {"order": "parallel spins", "energy_meV_per_magnetic_atom": 0}, {"order": "Cu opposed to Ir (spins opposed in all of the Cu–Ir pairs at 3.81 Å and all at 4.21 Å)", "energy_meV_per_magnetic_atom": 16.1}]}, "structure": {"cell": {"a": 5.352, "c": 8.562}, "sites": [["Sr", "4d", 0, 0.5, 0.25], ["Cu", "2a", 0, 0, 0], ["Ir", "2b", 0, 0, 0.5], ["O", "4e", 0, 0, 0.2735], ["O", "8h", 0.196, 0.3059, 0]], "relaxed_in": "r²SCAN", "starting_structure": "a calculated one, made by putting other elements into a structure from the Materials Project or the Crystallography Open Database and relaxing it with the learned potential PET-OMat"}, "ground_state": {"method": "r²SCAN", "program": "dft", "energy_above_hull_meV_per_atom": 0}, "notes_on_the_results": {"notes": ["By their coarse meshes of k-points, the list's energies can be several meV off.", "Spins are opposed in half of the Cu–Ir pairs at 3.78 Å and in half at 4.28 Å. The spins form (101) layers 2.3 Å apart, two up and two down. The pairs that O bridges at over 140° are Cu–O–Ir at 3.78 Å (155°) and 4.28 Å (180°), half opposed.", "This is the lowest state found from eight collinear starts. The list's distances and energies, per Cu or Ir atom, are from rougher runs with fewer k-points, on the structure relaxed from parallel spins. With the two compared states relaxed and with the full k-points, this state lies 23 meV per Cu or Ir atom below parallel spins. The list leaves out further states, from +4.3 up. In the list, the states at −6.5 and 0 are metals.", "In its magnetic order, a distortion shifts atoms by up to 0.04 Å, which is averaged out in the structure that is given.", "Without a U, the gap in r²SCAN of a compound with moments on an open d shell can be several times too narrow."]}}